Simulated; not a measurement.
{"formula": "Rb2CaCdCl6", "space_group": "Fm-3m", "property": "spin–orbit splittings at the band edges", "method": {"name": "r²SCAN with spin–orbit coupling", "program": "dft", "known_error": "In our tests on 11 semiconductors with no atom heavier than tellurium, r²SCAN's split-off energies were typically 5% under the measured ones (in Carrier and Wei, arXiv:cond-mat/0403409), while its gaps are usually too narrow, and its spin splittings have had only one test against measurement (Sakano et al., arXiv:1205.3005)."}, "notes": ["The bands, and so the gap, were made self-consistent with spin–orbit coupling, with no atom moved.", "The crystal has an inversion, which with time reversal keeps every level twofold, so no band's spins are split.", "The remaining notes are on the crystal's structure and ground state.", "The gap of a halide in r²SCAN+rVV10 is typically 25 to 35% too narrow, by our tests."], "structure": {"cell": {"a": 10.505}, "sites": [["Rb", "8c", 0.25, 0.25, 0.25], ["Ca", "4a", 0, 0, 0], ["Cd", "4b", 0.5, 0.5, 0.5], ["Cl", "24e", 0.2535, 0, 0]], "relaxed_in": "r²SCAN+rVV10", "starting_structure": "a calculated one from the Alexandria database"}, "values": {"r²SCAN_gap_without_the_coupling_eV": 4.96, "r²SCAN_gap_with_the_coupling_eV": 4.94, "valence_top_at": "Γ", "conduction_bottom_at": "Γ", "valence_split_off_energy_eV": 0.065, "valence_spin_splitting_meV": 0, "valence_spin_splitting_coefficient_α_eV_Å": 0, "conduction_spin_splitting_meV": 0, "conduction_spin_splitting_coefficient_α_eV_Å": 0}, "ground_state": {"method": "r²SCAN+rVV10", "program": "dft", "energy_above_hull_meV_per_atom": 24, "magnetic_order": "none"}, "notes_on_the_results": {"notes": ["Without the coupling, the valence edge at Γ is a threefold level. With it, the edge there is fourfold, counting spins, and a twofold level lies 65 meV lower, which is the split-off energy.", "Without the coupling, the conduction edge isn't a threefold level that lies clear of the other bands, so it gets no split-off energy."]}, "run_times": {"this_property": ["r²SCAN single point, 2 runs (10 atoms): 4 s (3×3×3 k-mesh) and 7 s (5×5×5 k-mesh) on 4 vCPUs (Intel Xeon).", "r²SCAN single point with band energies, 2 runs (10 atoms, 3×3×3 k-mesh): 8 s (bands at 2 k-points) and 9 s (bands at 20 k-points) on 4 vCPUs (Intel Xeon).", "r²SCAN+SOC single point with band energies (10 atoms, 3×3×3 k-mesh, with a search for the band edges over many further k-points): 7 s on 16 vCPUs (Intel Xeon).", "Together these used 3.7 vCPU-minutes."]}}